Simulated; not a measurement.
{"formula": "Ba2ZnSbO6", "space_group": "R-3m", "property": "band gap", "method": {"name": "HSE06, without phonons or spin–orbit coupling, but for the values that name the coupling", "program": "dft", "known_error": "We have no test on such magnets, and in our tests on 44 magnetic insulators of 3d metals HSE06 missed the measured gap by 0.7 eV on average."}, "notes": ["Whether the gap is direct is judged in the zone of the magnetic cell, which is twice as large as the crystal's primitive cell and folds its bands.", "That is with the moments along c, and is only an estimate, since a magnet's band edges may be other states in the two methods.", "The remaining notes are on the crystal's structure and ground state.", "r²SCAN can choose the wrong magnetic order, or give one to a crystal that really has none."], "caution": "The crystal's structure or ground state is in some doubt; see the notes after the results.", "values": {"band_gap_eV": 0.93, "gap_type": "indirect", "least_direct_gap_eV": 0.99, "band_gap_with_spin_orbit_eV": 0.93, "sizes_of_the_largest_moments_within_atomic_spheres_μB": {"O": 0.27, "Zn": 0.22}}, "structure": {"cell": {"a": 5.829, "c": 29.411}, "sites": [["Ba", "6c", 0, 0, 0.1258], ["Ba", "6c", 0, 0, 0.291], ["Zn", "3a", 0, 0, 0], ["Zn", "3b", 0, 0, 0.5], ["Sb", "6c", 0, 0, 0.4091], ["O", "18h", 0.1509, 0.8491, 0.4558], ["O", "18h", 0.1645, 0.8355, 0.6249]], "relaxed_in": "r²SCAN", "starting_structure": "a calculated one from the Alexandria database"}, "ground_state": {"method": "r²SCAN", "program": "dft", "energy_above_hull_meV_per_atom": 80, "band_gap_eV": 0.29, "band_gap_with_spin_orbit_eV": 0.29, "magnetic_order": "antiferromagnetic"}, "notes_on_the_results": {"notes": ["Spin–orbit coupling doesn't change the gap in r²SCAN on this structure, and so is taken not to change HSE06's.", "The coupling changes the ground state's gap by at most a third, and on average narrows its direct gaps by under a third of the least one, so the bands are taken not to be inverted by it.", "The remaining notes are on the crystal's structure and ground state.", "The ground state's band edges weren't searched for again with spin–orbit coupling, so its gap with that may be too wide."]}, "run_times": {"this_property": ["HSE06 single point with band energies, 2 runs (40 atoms, 12 k-points, spin-polarised): 82 s (bands at 5 k-points) and 87 s (bands at 7 k-points) on 32 vCPUs (AMD EPYC)."]}}